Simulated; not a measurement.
{"formula": "CaPdF5", "space_group": "Immm", "property": "electronic permittivity and Born charges", "method": {"name": "HSE06 perturbation theory, with the ions held, on the structure from r²SCAN, in its magnetic order and averaged over that order's domains", "program": "dft", "known_error": "In our tests of HSE06 on 15 magnetic insulators, beside four in which it gave no value or didn't finish, the electronic permittivity was typically 6% from the measured one, and no crystal's mean error was much over 10%, except in two compounds of Eu, whose values were 20 and 51% too high, but no tested crystal had a moment on a 4d or 5d metal."}, "notes": ["The indices and the reflectance, at normal incidence, hold well below the gap and above the vibrations, and the polarisability is by Clausius and Mossotti's relation. A single permittivity is a mean over directions, and the single index and the reflectance follow from the mean electronic permittivity. The principal indices are listed lowest first, and the birefringence is their spread.", "Tensors have x along a and y in the plane of a and b, and a Born tensor is that of the atom at its site's listed position, with a row for each direction of the field. An element's sites are numbered in the structure's order.", "The structure's stability wasn't tested in HSE06.", "The remaining notes are on the crystal's structure and ground state.", "r²SCAN can choose the wrong magnetic order, or give one to a crystal that really has none."], "caution": "Some of these results are doubtful; see the notes after them.", "values": {"electronic_permittivity": 3.11, "refractive_index": 1.76, "principal_refractive_indices": [1.56, 1.565, 2.108], "birefringence": 0.548, "reflectance_below_the_gap": 0.076, "electronic_polarisability_Å3_per_formula_unit": 10.7, "electronic_permittivity_tensor": [[4.45, 0, 0], [0, 2.45, 0], [0, 0, 2.43]], "born_charges_e": [{"site": "Ca", "mean": 2.63, "tensor": [[2.45, 0, 0], [0, 2.45, 0], [0, 0, 3.0]]}, {"site": "Pd", "mean": 3.06, "tensor": [[3.38, 0, 0], [0, 2.84, 0], [0, 0, 2.97]]}, {"site": "F1", "mean": -1.31, "tensor": [[-2.9, 0, 0], [0, -0.6, 0], [0, 0, -0.42]]}, {"site": "F2", "mean": -1.09, "tensor": [[-0.95, 0, 0], [0, -1.86, 0], [0, 0, -0.47]]}, {"site": "F3", "mean": -1.1, "tensor": [[-0.52, 0, 0], [0, -0.48, 0], [0, 0, -2.3]]}]}, "structure": {"cell": {"a": 4.161, "b": 6.363, "c": 8.238}, "sites": [["Ca", "2a", 0, 0, 0], ["Pd", "2c", 0.5, 0.5, 0], ["F", "2d", 0.5, 0, 0.5], ["F", "4h", 0, 0.3094, 0.5], ["F", "4i", 0, 0, 0.2644]], "relaxed_in": "r²SCAN", "starting_structure": "a calculated one from the Alexandria database"}, "ground_state": {"method": "r²SCAN", "program": "dft", "energy_above_hull_meV_per_atom": 56, "magnetic_order": "antiferromagnetic"}, "notes_on_the_results": {"notes": ["Those differ slightly, which adds to the error of any difference between the runs, and can by itself fail a check.", "The field's k-mesh was a little too coarse. So HSE06's response is corrected by half of the change that PBEsol+U shows from that mesh to a converged one, since HSE06's electronic permittivity changed by about that share in our tests. Uncorrected, the mean electronic permittivity is 3.09.", "Where the gap without exact exchange is narrow or closed, as it is here, HSE06's electronic permittivity can be far off.", "The remaining notes are on the crystal's structure and ground state.", "Another structure of this formula, one built by analogy with a form of CaNiF₅, in space group C2/c, lies 31 meV per atom below the crystal.", "Without a U, the gap in r²SCAN of a compound with moments on an open d shell can be several times too narrow."]}, "run_times": {"this_property": ["HSE06 single point (14 atoms, 45 k-points, spin-polarised): 44 s on 16 vCPUs (Intel Xeon).", "HSE06 DFPT permittivity and Born charges with their ground state (14 atoms, 45 k-points, spin-polarised): 31 min on 32 vCPUs (Intel Xeon).", "PBEsol+U single point, 4 runs (14 atoms, spin-polarised): from 9 s (48 k-points) to 19 s (30 k-points, light settings) on 4 vCPUs, summing to 55 s.", "PBEsol+U single point (14 atoms, 192 k-points, spin-polarised): 12 s on 16 vCPUs (Intel Xeon).", "PBEsol+U search for the lowest filling of the orbitals, 2 runs (14 atoms, 15 k-points, spin-polarised, light settings): 6 to 8 s each on 4 vCPUs.", "PBEsol+U single point with band energies, 3 runs (14 atoms, 192 k-points, spin-polarised): from 9 s (bands at 47 k-points) to 16 s (bands at 107 k-points) on 16 vCPUs (Intel Xeon), summing to 39 s.", "PBEsol+U DFPT permittivity and Born charges with their ground state (14 atoms, 45 k-points, spin-polarised): 2.1 min on 16 vCPUs (Intel Xeon).", "PBEsol+U DFPT permittivity and Born charges with their ground state (14 atoms, 120 k-points, 280-point k-mesh for the density and further k-points of its own for the field's response, spin-polarised): 4.0 min on 16 vCPUs (Intel Xeon).", "Together these used 19 vCPU-hours."]}}